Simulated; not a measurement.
{"formula": "FeTiV4O12", "space_group": "C2", "property": "refractive index and optical absorption", "method": {"name": "r²SCAN+U by independent particles, moved to HSE06's gap, without excitons, local fields, phonons or spin–orbit coupling", "program": "dft", "known_error": "We have no test on magnets, and in our tests on 54 other crystals with direct gaps over 1.2 eV, it missed the refractive index measured below the gap by 3% on average."}, "notes": ["In a magnet one shift for all transitions is crude, and those within an ion's own shell, which colour many such crystals, are missing.", "HSE06 can hold up moments and open a false gap in a compound that is really a metal, as many with one d electron or a mixed valence are.", "The onsets share the error of HSE06's gap. In our tests on 44 magnetic insulators of 3d metals, HSE06 missed the measured gap, mostly an edge of absorption, by 0.7 eV on average, and was usually too wide.", "The remaining notes are on the crystal's structure and ground state.", "In our tests on oxides, the gap in r²SCAN with a U missed measured ones by 0.5 eV on average, and was about as often too wide as too narrow.", "r²SCAN+U can choose the wrong magnetic order, or give one to a crystal that really has none."], "caution": "Some of these results are doubtful; see the notes after them.", "structure": {"cell": {"a": 10.502, "b": 8.936, "c": 5.529, "beta": 108.79}, "sites": [["Fe", "2a", 0, -0.0052, 0], ["Ti", "2b", 0, 0.1675, 0.5], ["V", "4c", 0.2166, 0.6889, 0.0477], ["V", "4c", 0.2191, 0.4819, 0.5706], ["O", "4c", 0.1027, 0.0229, 0.3898], ["O", "4c", 0.1105, 0.165, 0.8641], ["O", "4c", 0.127, 0.3262, 0.468], ["O", "4c", 0.1504, 0.6238, 0.7399], ["O", "4c", 0.1614, 0.5897, 0.2529], ["O", "4c", 0.1823, 0.8766, 0.0723]], "relaxed_in": "r²SCAN+U (U = 2.5 eV on Fe, 1.4 eV on Ti and 1 eV on V)", "starting_structure": "a calculated one from the Alexandria database"}, "values": {"refractive_index_at_long_wavelengths": 2.25, "electronic_permittivity": 5.05, "refractive_index_at_589_nm": 2.44, "refractive_index_at_589_nm_by_polarisation": {"nearly perpendicular to the bc plane": 2.32, "at 9° from c": 2.44, "along b": 2.55}, "birefringence_at_long_wavelengths": 0.129, "birefringence_at_589_nm": 0.227, "abbe_number": null, "onset_of_direct_absorption_at_1_per_μm_eV": 1.81, "onset_above_band_gap_eV": 0.16, "onset_of_direct_absorption_at_10_per_μm_eV": 3.01, "direct_absorption_at_589_nm_per_μm": 3.5, "efficiency_of_an_ideal_solar_cell_0.5_μm_thick_by_direct_absorption_percent": 22.6}, "ground_state": {"method": "r²SCAN+U", "program": "dft", "energy_above_hull_meV_per_atom": 62, "magnetic_order": "antiferromagnetic", "kind_of_order_is_decided_in_this_method": false}, "notes_on_the_results": {"notes": ["Every transition is moved up by 0.57 eV, which makes the least direct gap 1.65 eV, as in HSE06. That is also its band gap.", "The transition across r²SCAN+U's least direct gap is forbidden or nearly so: its Kane energy 2|p|²/m is under 0.01 eV. No transition at that point up to 3.0 eV higher has a mean Kane energy of 1 eV.", "Some polarisation reaches 1 per μm at 1.78 eV, and at 2.24 eV all of them do, a spread of 0.46 eV. The first polarisation lies at 5° from a and the last at 43° from c, 62° apart. In between, the strongest absorption falls back to 1.6 per μm, at 1.98 eV.", "Up to 9 eV, the mean ε₂, smoothed by 0.1 eV, has peaks of 1.4 at 2.6 eV and 5.8 at 4.8 eV.", "Light of 589 nm lies above the direct gap, so the index there is the real part of a complex one, which we haven't tested and which can change fast with the wavelength. The mean index rises by 0.0378 from 656 to 486 nm, for an Abbe number of 37.9, which doesn't count, since the crystal absorbs at or near those wavelengths.", "Sunlight (AM1.5G) offers 24.1 mA/cm² above the band gap of 1.65 eV, of which a film 500 nm thick on a mirror, with no reflection at its front, absorbs 18.2. With only the radiative loss of a perfect absorber with that gap, a film's efficiency would be 22.6%.", "The remaining notes are on the crystal's structure and ground state.", "The magnetic order is undecided, since the lowest states are too close to rank with confidence.", "The gap depends on the order: in r²SCAN+U and on the same k-points, another state, with a net moment of 6.0 μB per formula unit, has a gap that is 0.12 eV narrower."]}, "run_times": {"this_property": ["HSE06 single point with band energies (36 atoms, 16 k-points, bands at 4 k-points, spin-polarised): 3.0 min on 16 vCPUs (AMD EPYC).", "r²SCAN+U single point with independent-particle optics (36 atoms, 98 k-points, 318 bands, k·p interpolation between the k-points, spin-polarised): 5.0 min on 16 vCPUs (AMD EPYC).", "r²SCAN+U single point with independent-particle optics (36 atoms, 98 k-points, 1 k-point for the optics, 106 empty bands, spin-polarised): 4.8 min on 16 vCPUs (AMD EPYC).", "Together these used 3.4 vCPU-hours."]}}